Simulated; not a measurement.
{"formula": "K2CdO2", "space_group": "Pbcn", "property": "point defect", "of": {"defect": "In on Cd's site"}, "method": {"name": "DD-RSH-CAM supercell at one k-point, with the atoms held where r²SCAN left them after a search in PBEsol, and corrected for its size", "program": "VASP 6.6.1, with our DFT code for the band gap and the permittivities, and pydefect 0.10.1 for the correction", "known_error": "Seventeen donors' levels were 0.19 eV from measured ones on average, but the six deeper than 0.1 eV were 0.4 off and the worst 1.7."}, "notes": ["Charges from +1 to −1 were calculated, in a supercell of 80 atoms whose images lie 12.3 Å apart. There, at one mean-value k-point, away from Γ, VASP relaxed ten defect structures with PBEsol, and then, with r²SCAN, the best at each charge that the defect held. A relaxation stops, often at its first step in the second functional, once it is predicted to gain under 4 meV more in the first or 8 meV in the second, and that gain is counted. One that runs out of steps may have up to 50 meV left. The size correction (after Kumagai and Oba) uses a static permittivity of 8.4 to 11.5 by axis.", "The remaining notes are on the crystal's structure and ground state.", "The gap of an oxide of Zn, Cd, In or tetravalent Sn in r²SCAN is often half the real one."], "caution": "Some of these results are doubtful; see the notes after them.", "structure": {"cell": {"a": 9.974, "b": 6.173, "c": 6.196}, "sites": [["K", "8d", 0.1554, 0.102, 0.1087], ["Cd", "4c", 0, 0.5388, 0.25], ["O", "8d", 0.0992, 0.3003, 0.4794]], "relaxed_in": "r²SCAN", "starting_structure": "a measured one from the Crystallography Open Database"}, "values": {"stable_charges": null, "transition_levels": null}, "ground_state": {"method": "r²SCAN", "program": "our DFT code", "energy_above_hull_meV_per_atom": 0, "magnetic_order": "none"}, "notes_on_the_results": {"notes": ["VASP then ran DD-RSH-CAM on two of the defect's structures and on the perfect cell, with the atoms held. Those are the states that were stable in r²SCAN or might become so, and the hybrid hasn't tested any other charge. The valence-band top is the perfect cell's highest level, moved by r²SCAN's step from its k-point to the true top, and the gap of 4.3 eV is DD-RSH-CAM's by our DFT code. DD-RSH-CAM's share of exact exchange falls from 100% at short range to 30% at long range, which is the inverse of the crystal's electronic permittivity, and is half way between at 0.4 Å.", "Its levels in DD-RSH-CAM aren't settled, since at a charge of 0 a carrier has a wide orbital, which in so small a cell gains up to 0.5 eV too much by exchange with itself.", "Counting from the valence-band top, the study from r²SCAN's energies, in HSE06's gap of 2.7 eV, has (+1/0) not settled.", "These further numbers aren't settled. By DD-RSH-CAM's own states, at +1 and 0, (+1/0) lies 0.15 eV below the conduction-band bottom. The energy of an electron in a wide orbital depends on the cell. At its one k-point, the perfect crystal's lowest empty level lies 0.43 eV above the conduction-band bottom, and the electron gains up to 0.46 eV by exchange with itself.", "The remaining notes are on the crystal's structure and ground state.", "Learned potentials relaxed some other structures of this formula and put them higher, and DFT didn't calculate them, so one may still be lower."]}, "run_times": {"this_property": ["Our DFT code, r²SCAN DFPT permittivity and Born charges with their ground state (20 atoms, 36 k-points, further k-points of its own for the field's response): 5 s on one H100 GPU.", "Our DFT code, RPA@r²SCAN dielectric matrix at one q-point with its ground state (20 atoms, 2 k-points, 1,591 empty bands, 150 eV screening cutoff): 80 s on 16 vCPUs (Intel Xeon).", "Our DFT code, DD-RSH-CAM single point (20 atoms, 24 k-points): 84 s on 16 vCPUs (Intel Xeon).", "Our DFT code, r²SCAN single point (20 atoms, 24 k-points): 21 s on 4 vCPUs (Intel Xeon).", "Our DFT code, HSE06 single point (20 atoms, 24 k-points): 69 s on 16 vCPUs (AMD EPYC).", "Our DFT code, r²SCAN single point with band energies (20 atoms, 75 k-points, bands at 4 k-points): 37 s on 4 vCPUs (Intel Xeon).", "Our DFT code, r²SCAN DFPT Γ-point phonons, permittivity and Born charges with their ground state (20 atoms, 36 k-points, further k-points of its own for the field's response): 97 s on 16 vCPUs (AMD EPYC).", "pydefect, finite-size charge corrections, 13 runs: 2 s each on 4 vCPUs (AMD EPYC), summing to 26 s.", "Its runs, timed or not, include those on the perfect crystal, and the semilocal search for the defect's structures."]}}